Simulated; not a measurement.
{"formula": "CrPSe3S", "space_group": "C2/m", "property": "refractive index and optical absorption", "method": {"name": "r²SCAN+rVV10 by independent particles, moved to HSE06's gap, without excitons, local fields, phonons or spin–orbit coupling", "program": "dft", "known_error": "We have no test on magnets, and in our tests on 54 other crystals with direct gaps over 1.2 eV, it missed the refractive index measured below the gap by 3% on average."}, "notes": ["HSE06 can open a false gap in a magnetic chalcogenide, pnictide or intermetallic compound of V, Cr, Fe, Co or Ni that is really a metal, or make a real gap far too wide: in one of our tests three times the measured one.", "The onsets share the error of HSE06's gap. In our tests on 44 magnetic insulators of 3d metals, HSE06 missed the measured gap, mostly an edge of absorption, by 0.7 eV on average, and was usually too wide.", "The remaining notes are on the crystal's structure and ground state.", "Without a U, the gap in r²SCAN+rVV10 of a compound with moments on an open d shell can be several times too narrow.", "r²SCAN+rVV10 can choose the wrong magnetic order, or give one to a crystal that really has none."], "caution": "Some of these results are doubtful; see the notes after them.", "structure": {"cell": {"a": 11.434, "b": 7.463, "c": 6.455, "beta": 90.91}, "sites": [["Cr", "4g", 0, 0.2415, 0], ["P", "4i", 0.2004, 0, 0.8383], ["Se", "4i", 0.3976, 0, 0.8061], ["Se", "8j", 0.1334, 0.2438, 0.6947], ["S", "4i", 0.1249, 0, 0.1314]], "relaxed_in": "r²SCAN+rVV10", "starting_structure": "a calculated one from the Open Quantum Materials Database"}, "values": {"refractive_index_at_long_wavelengths": 2.84, "electronic_permittivity": 8.09, "refractive_index_at_589_nm": 3.38, "refractive_index_at_589_nm_by_polarisation": {"along c": 2.82, "along b": 3.54, "along a": 3.73}, "birefringence_at_long_wavelengths": 0.486, "birefringence_at_589_nm": 0.906, "abbe_number": null, "onset_of_direct_absorption_at_1_per_μm_eV": 1.8, "onset_above_band_gap_eV": 0.52, "onset_of_direct_absorption_at_10_per_μm_eV": 2.37, "direct_absorption_at_589_nm_per_μm": 4.5, "efficiency_of_an_ideal_solar_cell_0.5_μm_thick_by_direct_absorption_percent": 20.6}, "ground_state": {"method": "r²SCAN+rVV10", "program": "dft", "energy_above_hull_meV_per_atom": 12, "magnetic_order": "antiferromagnetic"}, "notes_on_the_results": {"notes": ["Every transition is moved up by 0.65 eV, which makes the least direct gap 1.29 eV, as in HSE06. That is also its band gap.", "The transition across r²SCAN+rVV10's least direct gap is forbidden or nearly so: its Kane energy 2|p|²/m is under 0.01 eV. The first transition at that point whose mean Kane energy is 1 eV or more lies 0.85 eV higher.", "Direct absorption that is under 1 per μm, but can still matter in a thick piece, begins at the least direct gap of 1.29 eV.", "Some polarisation reaches 1 per μm at 1.78 eV, and at 2.16 eV all of them do, a spread of 0.38 eV. The first polarisation lies at 40° from a and the last at 11° from c, 62° apart.", "Up to 8 eV, the mean ε₂, smoothed, has a peak of 9.3 at 4.1 eV.", "Light of 589 nm lies above the direct gap, so the index there is the real part of a complex one, which we haven't tested and which can change fast with the wavelength. The mean index rises by 0.0386 from 656 to 486 nm, for an Abbe number of 61.8, which doesn't count, since the crystal absorbs at or near those wavelengths.", "Sunlight (AM1.5G) offers 36.2 mA/cm² above the band gap of 1.29 eV, of which a film 500 nm thick on a mirror, with no reflection at its front, absorbs 22.8. With only the radiative loss of a perfect absorber with that gap, a film's efficiency would be 20.6%. That is as uncertain as the absorption near the edge.", "The shift exceeds the gap that it corrects, so the strength of the absorption near the edge is uncertain. Where that absorption is strong, the index is uncertain too, even at long wavelengths. In a magnet one shift for all transitions is crude, and those within an ion's own shell, which colour many such crystals, are missing. Local fields would lower the index and the absorption most for light polarised perpendicular to its layers. In our tests on four layered semiconductors, that index less the one within the layers was 0.2 to 0.6 too high, so a large birefringence may be half the real one, and a small one many times too small or of the wrong sign."]}, "run_times": {"this_property": ["HSE06 single point with band energies (24 atoms, 18 k-points, bands at 4 k-points, spin-polarised): 56 s on 32 vCPUs (AMD EPYC).", "r²SCAN+rVV10 single point with independent-particle optics, 2 runs (24 atoms, 80 k-points, spin-polarised): 59 s (1 k-point for the optics, 55 empty bands) and 45 min (122 empty bands) on 16 vCPUs (AMD EPYC).", "Together these used 13 vCPU-hours."]}}